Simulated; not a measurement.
{"formula": "La5Bi3", "space_group": "P6_3/mcm", "property": "a calculation that gave no result", "of": {"calculation": "magnetocrystalline anisotropy", "settings": {"functional": "r2SCAN", "self-consistent": false}}, "method": {"name": "magnetocrystalline anisotropy, for the crystal as relaxed in r²SCAN+rVV10", "program": "dft"}, "caution": "The crystal's structure or ground state is in some doubt; see the notes after the results.", "structure": {"cell": {"a": 9.688, "c": 6.7}, "sites": [["La", "4d", "1/3", "2/3", 0], ["La", "6g", 0.2522, 0, 0.25], ["Bi", "6g", 0.6156, 0, 0.25]], "relaxed_in": "r²SCAN+rVV10", "starting_structure": "a calculated one from the Materials Project"}, "ground_state": {"method": "r²SCAN+rVV10", "program": "dft", "energy_above_hull_meV_per_atom": 12, "magnetic_order": "ferromagnetic", "kind_of_order_is_decided_in_this_method": false}, "notes_on_the_results": {"notes": ["The anisotropy is not settled, since the spins' response to spin–orbit coupling could not be solved.", "The remaining notes are on the crystal's structure and ground state.", "Learned potentials relaxed some other structures of this formula and put them higher, and DFT didn't calculate them, so one may still be lower.", "The magnetic order is undecided, since the lowest states are too close to rank with confidence. DFT often gives a metal weak moments that the real one lacks, so this one's may not be real."]}, "run_times": {"this_calculation": ["r²SCAN single point with force-theorem magnetic anisotropy, stopped by an error (16 atoms, 96 k-points, spin-polarised): 81 s on 16 vCPUs (AMD EPYC)."]}}